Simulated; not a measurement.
{"formula": "Sc2Pd5Sn", "space_group": "Pbam", "property": "Mössbauer parameters", "of": {"nucleus": "119Sn"}, "method": {"name": "r²SCAN", "program": "dft", "known_error": "In our tests its isomer shifts missed 27 measured ones by 0.12 mm/s on average, and its splittings were typically a quarter off, and too large for tin(II)."}, "notes": ["The parameters are for atoms at rest. Velocities are for the γ ray of 23.87 keV. The splitting has the sign of eQVzz, for the excited level's tabulated quadrupole moment Q of −132 mb (Stone, IAEA, INDC(NDS)-0833, 2021).", "The isomer shift is against CaSnO₃ or SnO₂, from the density at the nucleus by a straight line that is fitted to the measured shifts of 27 sites. How well it ranks similar crystals hasn't been tested.", "Spin–orbit coupling is left out, which can move the gradients at and beside Sn. In our tests it moved some heavy elements' by next to nothing, and Bi's in Bi₂Se₃ by over half."], "values": {"sites": {"Sn": {"isomer_shift_mm_per_s": 1.49, "quadrupole_splitting_mm_per_s": -0.7, "Vzz_1e21_V_per_m2": 7.89, "asymmetry": 0.7, "Vzz_axis": "at 51° to its shortest bond (to Pd)"}}}, "structure": {"cell": {"a": 5.678, "b": 11.184, "c": 4.204}, "sites": [["Sc", "4g", 0.1835, 0.1414, 0], ["Pd", "2b", 0, 0, 0.5], ["Pd", "4g", 0.1995, 0.3851, 0], ["Pd", "4h", 0.0664, 0.7503, 0.5], ["Sn", "2d", 0, 0.5, 0.5]], "relaxed_in": "r²SCAN", "starting_structure": "a calculated one from the Alexandria database"}, "ground_state": {"method": "r²SCAN", "program": "dft", "energy_above_hull_meV_per_atom": 47, "magnetic_order": "none"}, "notes_on_the_results": {"notes": ["By Löwdin's projections, Sn's valence shell holds 1.36 s and 3.07 p electrons, of which the p orbital along the axis of Vzz holds 0.94 electrons, and the two across it 1.07 each on average. These counts move charge from anions to cations, so they compare only between sites with like neighbours, and to about 0.03 electron. In our tests an imbalance of under 0.2 electron followed the gradient poorly. In a few test crystals an s electron was worth about +3.6 mm/s of shift, and a p electron −0.4."]}, "run_times": {"this_property": ["r²SCAN single point with electric field gradients, 2 runs (16 atoms): 17 s (378 k-points) and 22 s (704 k-points) on 16 vCPUs (AMD EPYC).", "r²SCAN single point (16 atoms, 378 k-points): 17 s on 16 vCPUs (AMD EPYC).", "Together these used 15 vCPU-minutes."]}}